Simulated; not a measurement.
{"formula": "BaAg5", "space_group": "P6/mmm", "property": "orbital make-up of the electronic states", "method": {"name": "r²SCAN, with Löwdin's projections of the states", "program": "our DFT code", "known_error": "In our tests on 61 crystals, our DFT code and VASP agreed within 0.05 eV on a centre and 1 point on a share nine times in ten, but another choice of orbitals often changes a share by 10 to 60% of itself, and typically moves a centre by 0.1 eV, or by 0.3 for an early metal's d and 0.7 for a metal's p."}, "notes": ["Our DFT code projects the states on free atoms' orbitals, made orthogonal by Löwdin's method, and our own script averages over energy, so counts and shares are approximate.", "A shell's centre is the mean energy of the middle 80% of its filled states, over all its element's atoms, and its marks are the means around their 10% and 90% points. Its count includes its share of the bonds, so a formally empty shell has one too.", "Energies are from the Fermi level, and states are counted down to −12 eV, or −17 for Ba 5p. A shell may have gaps between its marks, so its centre is a mean and needn't be a level. Weight in a distant band can pull a mark far out, and the centre too.", "Densities of states are of both spins, and are converged to about 5%, except beside narrow peaks and in dips. Those at the Fermi level are averaged over about 0.1 eV, so beside a steep edge they take in its tail.", "The empty d shell of Ba is projected on for the shares, and not for the counts.", "The d shell of Ba is wide enough to take in part of the neighbours' states, so its weight at the Fermi level can be too high.", "These states are calculated without spin–orbit coupling, which would split Ba 5p."], "caution": "Some of these results are doubtful; see the notes after them.", "values": {"filled_shells": {"Ba 5p": {"electrons_per_atom": 6.0, "centre_eV": -14.15, "lower_mark_eV": -14.2, "upper_mark_eV": -14.1}, "Ag 4d": {"electrons_per_atom": 9.9, "centre_eV": -4.89, "lower_mark_eV": -6.0, "upper_mark_eV": -3.8}}, "states_at_the_fermi_level_per_eV_per_atom": 0.55, "mean_states_per_eV_per_atom_in_ranges_from_the_fermi_level": {"−1.5 to 0 eV": 0.28, "−0.3 to 0 eV": 0.42, "0 to 0.3 eV": 0.44, "0 to 1.5 eV": 0.5}, "shares_at_the_fermi_level_percent": {"Ba 5d": 37, "Ag 4d": 10, "the rest": 53}, "states_at_the_fermi_level_per_eV_per_atom_of_its_element": {"Ba 5d": 1.22, "Ag 4d": 0.067}}, "structure": {"cell": {"a": 5.869, "c": 4.569}, "sites": [["Ba", "1a", 0, 0, 0], ["Ag", "2c", "1/3", "2/3", 0], ["Ag", "3g", 0.5, 0, 0.5]], "relaxed_in": "r²SCAN", "starting_structure": "a measured one from the Crystallography Open Database"}, "ground_state": {"method": "r²SCAN", "program": "our DFT code", "energy_above_hull_meV_per_atom": 0, "magnetic_order": "none"}, "notes_on_the_results": {"notes": ["Within 1.5 eV of the Fermi level the density of states, per eV and atom and averaged over about 0.1 eV, is highest (0.55) at the Fermi level. Within 1.5 eV of the Fermi level it is lowest (0.20) at −1.45 eV.", "The rest of the states lies in shells that aren't named, such as most elements' outer s, or in no orbital, as between the atoms. At the Fermi level it is so large that the named shells are a poor description. Most metals' empty p shells aren't projected on, so their neighbours' counts and shares take in part of that weight."]}, "run_times": {"this_property": ["Our DFT code, r²SCAN single point with density of states, 2 runs (6 atoms, 392 k-points, 2,535-point k-mesh for the density of states): 14 to 19 s each on 4 vCPUs (AMD EPYC).", "Of these, the runs added for the analysis of the shells used 76 vCPU-seconds.", "Of these, the runs added for the analysis of the Fermi level used 56 vCPU-seconds."]}}